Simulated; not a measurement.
{"formula": "Pd5InP", "space_group": "P4/mmm", "property": "Bader charges", "method": {"name": "r²SCAN, with Bader's analysis of the density", "program": "our DFT code", "known_error": "In our tests on over 100 crystals, our DFT code's and VASP's mean charges of an element differed by 0.01 e in the median, and by about 0.3 e at most, in perchlorates, where our DFT code's match a calculation with all the electrons."}, "notes": ["Sites are numbered by element in the order of the structure's list, and are given only where an element's atoms differ by 0.05 e or more.", "A Bader charge is not an oxidation state: in a salt it's usually smaller, and in an alloy it also counts how the atoms share the space.", "Our own script averages the atoms' charges, and gives any maximum of the density on a bond between two like atoms of a non-metal or metalloid to those atoms.", "Electrons between the atoms, as in an electride, count as an atom's unless the density has a maximum there."], "values": {"mean_charges_e": {"Pd": -0.17, "In": 0.83, "P": 0.04}, "charges_of_unlike_sites_e": {"Pd1": -0.34, "Pd2": -0.13}, "mean_basin_volumes_Å3": {"Pd": 16.3, "In": 14.8, "P": 12.5}}, "structure": {"cell": {"a": 3.946, "c": 6.97}, "sites": [["Pd", "1a", 0, 0, 0], ["Pd", "4i", 0, 0.5, 0.299], ["In", "1c", 0.5, 0.5, 0], ["P", "1b", 0, 0, 0.5]], "relaxed_in": "r²SCAN", "starting_structure": "a calculated one from the Materials Project"}, "ground_state": {"method": "r²SCAN", "program": "our DFT code", "energy_above_hull_meV_per_atom": 0, "magnetic_order": "none"}, "run_times": {"this_property": ["Our DFT code, r²SCAN single point with Bader charges (7 atoms, 810 k-points): 8 s on 4 vCPUs (AMD EPYC)."]}}